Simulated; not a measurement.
{"formula": "Co2Ni3Ir", "space_group": "Cmmm", "property": "magnetic moments under pressure", "method": {"name": "r²SCAN, from cells of slightly less and more volume with the shape and atoms relaxed, at 0 K", "program": "dft", "known_error": "In our tests of r²SCAN on three strongly magnetic metals, the net moment's fall with pressure was within 12% of the measured one in two of them, but three times too small in YFe₂, and in 29 crystals whose d ln m/d ln V was 1 or more, another meta-GGA found no magnetic order in half, and typically differed by a factor of two in the rest."}, "notes": ["The values leave out spin–orbit coupling.", "The remaining notes are on the crystal's structure and ground state.", "r²SCAN puts the magnetic metals Cr, Fe and Co too low in energy beside many of their compounds, so one that has been made can seem unstable, most of all where that element is among its competing phases.", "The magnetic orders were compared without spin–orbit coupling, which is strong on Ir, and can change which is lowest.", "r²SCAN can give a metal moments that are too large, or that the real one lacks, and can choose the wrong order."], "structure": {"cell": {"a": 3.577, "b": 10.409, "c": 3.678}, "sites": [["Co", "4i", 0, 0.3299, 0], ["Ni", "2c", 0.5, 0, 0.5], ["Ni", "4j", 0, 0.1695, 0.5], ["Ir", "2a", 0, 0, 0]], "relaxed_in": "r²SCAN", "starting_structure": "a calculated one from the Alexandria database"}, "values": {"log_moment_slope_with_log_volume": 0.7, "hydrostatic_bulk_modulus_GPa": 231}, "ground_state": {"method": "r²SCAN", "program": "dft", "energy_above_hull_meV_per_atom": 15, "magnetic_order": "ferromagnetic"}, "notes_on_the_results": {"notes": ["With 2% less and more volume (steps of 0.02 in ln V), and the shape and atoms relaxed, in the same magnetic order, the pressure changes by +4.82 and −4.40 GPa, which is a bulk modulus of 231 GPa. Each 1% of volume changes a by 0.43%, b by 0.20% and c by 0.38%.", "The integral of the spin density's size, which is 1.37 μB per atom, changes by −1.49% when squeezed and by +1.31% when stretched, so d ln m/d ln V is 0.70. The net moment changes by −0.092 and +0.078 μB per formula unit."]}, "run_times": {"this_property": ["r²SCAN relaxation in a fixed cell, 8 runs (6 atoms, 1,344 k-points, spin-polarised): from 13 s (1 step) to 57 s (3 steps) on 16 vCPUs, summing to 3.6 min."]}}